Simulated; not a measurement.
{"formula": "Mg4HgS5", "space_group": "R3m", "property": "point defect", "of": {"defect": "Hg on S's site", "site": ["S", "3a", 0, 0, 0.9505]}, "method": {"name": "HSE06 supercell at one k-point, with the atoms held where r²SCAN left them after a search in PBEsol, and corrected for its size", "program": "VASP 6.6.1, with our DFT code for the band gap and the permittivities, and pydefect 0.10.1 for the correction"}, "notes": ["Only the nearest neighbours are listed, so longer bonds may be left out.", "The remaining notes are on the crystal's structure and ground state.", "The gap in r²SCAN is typically 20 to 30% too narrow, by our tests."], "structure": {"cell": {"a": 4.044, "c": 49.432}, "sites": [["Mg", "3a", 0, 0, 0], ["Mg", "3a", 0, 0, 0.1969], ["Mg", "3a", 0, 0, 0.3988], ["Mg", "3a", 0, 0, 0.7978], ["Hg", "3a", 0, 0, 0.597], ["S", "3a", 0, 0, 0.1472], ["S", "3a", 0, 0, 0.3492], ["S", "3a", 0, 0, 0.5454], ["S", "3a", 0, 0, 0.7482], ["S", "3a", 0, 0, 0.9505]], "relaxed_in": "r²SCAN", "starting_structure": "a calculated one from the Alexandria database"}, "values": {"host_band_gap_eV": 2.28, "stable_charges": [2, 0], "transition_levels": [{"charges": "+2/0", "above_valence_band_eV": 1.27, "below_conduction_band_eV": 1.02}]}, "ground_state": {"method": "r²SCAN", "program": "our DFT code", "energy_above_hull_meV_per_atom": 38, "magnetic_order": "none"}, "notes_on_the_results": {"notes": ["Charges from +2 to −4 were calculated, in a supercell of 70 atoms whose images lie 10.7 Å apart. There, at one mean-value k-point, away from Γ, VASP relaxed 26 defect structures with PBEsol, and then, with r²SCAN, the best at each charge that the defect held. A relaxation stops, often at its first step in the second functional, once it is predicted to gain under 4 meV more in the first or 8 meV in the second, and that gain is counted. One that runs out of steps may have up to 50 meV left. The size correction (after Kumagai and Oba) uses a static permittivity of 7.3 to 8.7 by axis. Of three sites it is on the one that is lowest at a charge of −4, by 0.92 and 2.46 eV in PBEsol. Its other charges were started only there, and on another site its levels may differ. Of the five sites that S has, only three were calculated.", "VASP then ran HSE06 on five of the defect's structures and on the perfect cell, with the atoms held. Those are the states that were stable in r²SCAN or might become so, and the hybrid hasn't tested any other charge. The valence-band top is the perfect cell's highest level, moved by r²SCAN's step from its k-point to the true top, and the gap of 2.3 eV is HSE06's by our DFT code. These values leave out spin–orbit coupling, which narrows the ground state's gap by 0.03 eV.", "As the Fermi level rises through the gap, the defect's charge goes from +2 to 0. (+2/0) lies 1.27 eV above the valence-band top and 1.02 eV below the conduction-band bottom. It takes more than one electron at once (negative U), and there the charge +1 lies 0.27 eV higher. No negative state was found to be stable in the gap (though −2 misses by under 0.01 eV).", "Counting from the valence-band top, the study from r²SCAN's energies, in the same gap, has (+2/0) at 1.14 eV; (0/−2) at 2.21 eV.", "At a charge of 0, it has 1 Mg at 2.66 Å, 3 Hg at 2.89 to 3.07 Å and 1 S at 3.16 Å, where S had 1 Mg at 2.45 Å and 3 Hg at 2.54 Å, and lies 1.2 Å off the site, and 3 Hg atoms have moved 0.6 to 0.8 Å off their sites. At a charge of +2, it has 1 Mg at 3.00 Å and 3 Hg at 3.03 Å, where S had 1 Mg at 2.45 Å and 3 Hg at 2.54 Å."], "on_the_method": {"known_error": "This sort of defect wasn't checked systematically, but donors' levels deeper than 0.1 eV were 0.3 eV from measured ones on average, and anion vacancies' 0.5 eV."}}, "run_times": {"this_property": ["Our DFT code, r²SCAN single point (10 atoms, 49 k-points): 8 s on 4 vCPUs (AMD EPYC).", "Our DFT code, HSE06 single point (10 atoms, 49 k-points): 19 s on 16 vCPUs (Intel Xeon).", "Our DFT code, r²SCAN single point with band energies (10 atoms, 100 k-points, bands at 4 k-points): 6 s on 4 vCPUs (AMD EPYC).", "Our DFT code, r²SCAN DFPT Γ-point phonons, permittivity and Born charges with their ground state (10 atoms, 100 k-points, further k-points of its own for the field's response): 55 s on 16 vCPUs (AMD EPYC).", "pydefect, finite-size charge corrections, 32 runs: 2 to 4 s each on 4 vCPUs, summing to 89 s.", "Its runs, timed or not, include those on the perfect crystal, and the semilocal search for the defect's structures."]}}